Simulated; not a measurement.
{"formula": "Ba2Bi2O5", "space_group": "P2_1/c", "property": "point defect", "of": {"defect": "Sn on Bi's site"}, "method": {"name": "DD-RSH-CAM supercell at one k-point, with the atoms relaxed from where r²SCAN left them after a search in PBEsol, and corrected for its size, with r²SCAN's changes of energy in a larger supercell of 108 atoms", "program": "VASP 6.6.1, with our DFT code for the band gap and the permittivities, and pydefect 0.10.1 for the correction", "known_error": "Seventeen donors' levels were 0.19 eV from measured ones on average, but the six deeper than 0.1 eV were 0.4 off and the worst 1.7; those tests had no larger supercell and no relaxation in the hybrid."}, "notes": ["Charges from +1 to −1 were calculated, in a supercell of 54 atoms whose images lie 9.7 Å apart. There, at one mean-value k-point, away from Γ, VASP relaxed twelve defect structures with PBEsol, and then, with r²SCAN, the best at each charge that the defect held. A relaxation stops, often at its first step in the second functional, once it is predicted to gain under 4 meV more in the first or 8 meV in the second, and that gain is counted. One that runs out of steps may have up to 50 meV left. The size correction (after Kumagai and Oba) uses a static permittivity of 16 to 69 by axis.", "Only the nearest neighbours are listed, so longer bonds may be left out.", "In our tests on nine oxides of Zn, Cd or main-group metals, DD-RSH-CAM's gap was always wider than the measured one, by 0.7 eV on average. So this gap may be too wide, and levels may lie nearer one edge or both than is given.", "The remaining notes are on the crystal's structure and ground state.", "With spin–orbit coupling a gap in r²SCAN is usually too narrow, so it needn't be nearer the real one than the gap without."], "caution": "The crystal's structure or ground state is in some doubt; see the notes after the results.", "values": {"host_band_gap_eV": 3.83, "stable_charges": [1, -1], "transition_levels": [{"charges": "+1/-1", "above_valence_band_eV": 2.42, "below_conduction_band_eV": 1.4}]}, "structure": {"cell": {"a": 7.415, "b": 7.543, "c": 6.167, "beta": 100.4}, "sites": [["Ba", "4e", 0.3664, 0.0759, 0.2243], ["Bi", "4e", 0.1293, 0.6199, 0.2298], ["O", "2a", 0, 0, 0], ["O", "4e", 0.3089, 0.7313, 0.961], ["O", "4e", 0.3138, 0.0874, 0.7567]], "relaxed_in": "r²SCAN", "starting_structure": "a calculated one from the Materials Project"}, "ground_state": {"method": "r²SCAN", "program": "our DFT code", "energy_above_hull_meV_per_atom": 0, "magnetic_order": "none"}, "notes_on_the_results": {"notes": ["VASP then relaxed the perfect cell and three of the defect's structures in DD-RSH-CAM, on the same lattice. The perfect cell's atoms moved by up to 0.13 Å, which gained 0.39 eV, and the defect's structures were given the same moves beforehand. The valence-band top is the perfect cell's highest level, moved by r²SCAN's step from its k-point to the true top. The gap of 3.83 eV is DD-RSH-CAM's by our DFT code on r²SCAN's structure, plus the 0.14 eV by which relaxing widened it at the cell's k-point. These values leave out spin–orbit coupling, which narrows the ground state's gap by 0.12 eV. DD-RSH-CAM's share of exact exchange falls from 100% at short range to 21% at long range, which is the inverse of the crystal's electronic permittivity, and is half way between at 0.4 Å.", "With r²SCAN, VASP also relaxed the states that are stable or nearly so in a larger supercell, of 108 atoms whose images lie 12.9 Å apart, and corrected them likewise. That changed their energies by −0.06 eV at +1, +0.02 eV at 0 and −0.02 eV at −1. DD-RSH-CAM wasn't run in that cell, and its energies at those charges are given the same changes.", "As the Fermi level rises through the gap, the defect's charge goes from +1 to −1. (+1/−1) lies 2.42 eV above the valence-band top and 1.40 eV below the conduction-band bottom. It takes more than one electron at once (negative U), and there the charge 0 lies 0.38 eV higher.", "Counting from the valence-band top, the study from r²SCAN's energies, in HSE06's gap of 2.9 eV, has (+1/−1) at 1.85 eV. That puts (+1/−1) 1.09 eV below HSE06's conduction-band bottom.", "At a charge of −1, it has 4 O at 2.01 to 2.56 Å, where Bi had 4 O at 2.04 to 2.45 Å. At a charge of +1, it has 5 O at 1.99 to 2.13 Å, where Bi had 4 O at 2.04 to 2.45 Å, and lies 0.4 Å off the site, and one O atom has moved 1.2 Å towards the defect's site.", "The defect's own relaxation in DD-RSH-CAM gained 0.11 eV at +1, 0.04 eV at 0 and 0.03 eV at −1.", "The following capture's numbers are only for information, and aren't settled, since one of its two states isn't counted as stable. At a charge of −1 the defect can capture a hole from the valence-band top, which frees 2.04 eV. The atoms then move, by 4.0 amu^½ Å in mass-weighted distance, and give 1.09 eV to phonons, so the emission peaks at 0.94 eV. Of that relaxation, 0.32 eV is the correction for the cell's size, mostly for the ions' polarisation beyond it. The motion and its forces are only those within the cell. By the forces that set off that motion, the phonons' mean energy is 40 meV, and so the Huang–Rhys factor is 27. That makes the band 0.49 eV wide at half its height in the cold, and 0.61 eV at 300 K. The two states' parabolas cross 0.20 eV up, which is the classical barrier to capture without light. Any error in DD-RSH-CAM's gap passes into these energies. This capture is at the level (0/−1), 2.04 eV above the valence-band top and 1.79 eV below the conduction-band bottom. That isn't among the levels above, since the state at a charge of 0 misses being stable by 0.38 eV where it comes nearest. In that state, with one unpaired electron and 74% of the atoms' spin on one Sn and two O, it has 4 O at 1.98 to 2.20 Å, where Bi had 4 O at 2.04 to 2.45 Å.", "The remaining notes are on the crystal's structure and ground state.", "Learned potentials relaxed some other structures of this formula and put them higher, and DFT didn't calculate them, so one may still be lower.", "Without spin–orbit coupling, a wide gap in r²SCAN of an oxide of Bi is typically within about 10% of the measured edge of absorption."]}, "run_times": {"this_property": ["Our DFT code, r²SCAN DFPT permittivity and Born charges with their ground state (18 atoms, 48 k-points, further k-points of its own for the field's response): 27 s on 16 vCPUs (AMD EPYC).", "Our DFT code, RPA@r²SCAN dielectric matrix at one q-point with its ground state (18 atoms, 2 k-points, 1,415 empty bands, 150 eV screening cutoff): 36 s on 16 vCPUs (AMD EPYC).", "Our DFT code, DD-RSH-CAM single point (18 atoms, 36 k-points): 2.0 min on 16 vCPUs (AMD EPYC).", "Our DFT code, DD-RSH-CAM's screened stand-in single point with band energies (18 atoms, 36 k-points, bands at 6 k-points): 4.3 min on 16 vCPUs (AMD EPYC).", "Our DFT code, r²SCAN single point (18 atoms, 36 k-points): 12 s on 4 vCPUs (AMD EPYC).", "Our DFT code, HSE06 single point with band energies (18 atoms, 36 k-points, bands at 6 k-points): 2.6 min on 16 vCPUs (AMD EPYC).", "Our DFT code, r²SCAN single point with band energies (18 atoms, 60 k-points, bands at 4 k-points): 21 s on 4 vCPUs (AMD EPYC).", "Our DFT code, r²SCAN DFPT Γ-point phonons, permittivity and Born charges with their ground state (18 atoms, 48 k-points, further k-points of its own for the field's response): 74 s on 16 vCPUs (AMD EPYC).", "Our DFT code, r²SCAN DFPT Γ-point phonons with their ground state (18 atoms, 160 k-points): 1.9 min on 16 vCPUs (AMD EPYC).", "pydefect, finite-size charge corrections, 16 runs: 2 to 3 s each on 4 vCPUs (AMD EPYC), summing to 45 s.", "Its runs, timed or not, include those on the perfect crystal, and the semilocal search for the defect's structures."]}}